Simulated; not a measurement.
{"formula": "Ti5VFe4", "space_group": "P4/mmm", "property": "plasma frequency and Fermi velocity", "method": {"name": "r²SCAN", "program": "The DFT code and BoltzTraP2 26.3.1", "known_error": "In our tests on 28 metals, its plasma frequencies missed the measured ones by 13% in the median and were mostly too high, most of all in the magnets Fe and FeSn, at 1.7 and 2.6 times the measured."}, "notes": ["The sums over the Fermi surface are at 300 K, without spin–orbit coupling. The plasma frequency is Drude's, unscreened. All electrons are taken to have one mean free path λ, which isn't calculated. Correlations that make electrons heavier are left out.", "These are the figures of the magnetic order that is given, and can change much with that order.", "The remaining notes are on the crystal's structure and ground state.", "r²SCAN puts the magnetic metals Cr, Fe and Co too low in energy beside many of their compounds, so one that has been made can seem unstable, most of all where that element is among its competing phases.", "r²SCAN can give a metal moments that are too large, or that the real one lacks, and can choose the wrong order."], "caution": "Some of these results are doubtful; see the notes after them.", "values": {"plasma_frequency_eV": 2.79, "rms_fermi_velocity_1e5_m_per_s": 2.88, "resistivity_times_mean_free_path_1e-16_ohm_m2": 22.0, "lowest_plasma_frequency_eV": 2.05, "highest_plasma_frequency_eV": 3.09, "resistivity_times_mean_free_path_along_best_axis_1e-16_ohm_m2": 17.4, "resistivity_times_mean_free_path_along_worst_axis_1e-16_ohm_m2": 46.5}, "structure": {"cell": {"a": 2.965, "c": 15.108}, "sites": [["Ti", "1a", 0, 0, 0], ["Ti", "2g", 0, 0, 0.1937], ["Ti", "2g", 0, 0, 0.3873], ["V", "1d", 0.5, 0.5, 0.5], ["Fe", "2h", 0.5, 0.5, 0.0969], ["Fe", "2h", 0.5, 0.5, 0.2909]], "relaxed_in": "r²SCAN", "starting_structure": "a calculated one from the Alexandria database"}, "ground_state": {"method": "r²SCAN", "program": "dft", "energy_above_hull_meV_per_atom": 9, "magnetic_order": "antiferromagnetic"}, "notes_on_the_results": {"notes": ["The plasma frequency is 3.09 eV in the ab plane and 2.05 along c, with a root mean square of 2.79. On their own k-mesh, these sums have 0.48 states per eV and atom at the Fermi level.", "The resistivity times λ is 17.4 × 10⁻¹⁶ Ω m² in the ab plane and 46.5 along c, with a harmonic mean of 22.0.", "A check of the slopes at some points suggests that the interpolation makes the plasma frequency about 3% too low."]}, "run_times": {"this_property": ["r²SCAN single point with band energies, 55 runs (20 atoms, 324 k-points, spin-polarised): from 35 s (bands at 35 k-points) to 2.8 min (bands at 320 k-points) on 16 vCPUs (AMD EPYC), summing to 1.7 h.", "BoltzTraP2, band interpolation and Boltzmann transport, 5 runs (20 atoms, 24 bands): from 5 s (35 irreducible k-points) to 25 s (1,275 irreducible k-points) on 4 vCPUs (AMD EPYC), summing to 54 s.", "BoltzTraP2, band interpolation and Boltzmann transport, 2 runs (20 atoms, 24 bands): 69 s (3,582 irreducible k-points) and 13 min (10,074 irreducible k-points) on 32 vCPUs (AMD EPYC).", "Together these used 34 vCPU-hours."]}}